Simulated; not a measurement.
{"formula": "Rb2NaCaCl5", "space_group": "Cmcm", "property": "refractive index and optical absorption", "method": {"name": "r²SCAN+rVV10 by independent particles, moved to HSE06's gap, without excitons, local fields, phonons or spin–orbit coupling", "program": "dft", "known_error": "In our tests on 54 crystals with direct gaps over 1.2 eV, it missed the refractive index measured below the gap by 3% on average, while Abbe numbers were about a quarter too high, and absorption near the edge was often only half the measured."}, "notes": ["The onsets rest on HSE06's gap, which is too narrow in such halides, and leave out excitons, which lower a real edge and so take back part of that error. In our tests on five, that gap lay from 1.5 eV under the measured edge of absorption to 0.3 above it.", "The remaining notes are on the crystal's structure and ground state.", "The gap of a halide in r²SCAN+rVV10 is typically 25 to 35% too narrow, by our tests."], "structure": {"cell": {"a": 4.305, "b": 19.588, "c": 11.991}, "sites": [["Rb", "8f", 0, 0.3808, 0.0326], ["Na", "4c", 0, 0.0091, 0.25], ["Ca", "4c", 0, 0.7257, 0.25], ["Cl", "4a", 0, 0, 0], ["Cl", "4c", 0, 0.5867, 0.25], ["Cl", "4c", 0, 0.8663, 0.25], ["Cl", "8f", 0, 0.2184, 0.106]], "relaxed_in": "r²SCAN+rVV10", "starting_structure": "a calculated one from the Alexandria database"}, "values": {"refractive_index_at_long_wavelengths": 1.62, "electronic_permittivity": 2.63, "refractive_index_at_589_nm": 1.64, "refractive_index_at_589_nm_by_polarisation": {"along a": 1.65, "along b": 1.64, "along c": 1.63}, "birefringence_at_long_wavelengths": 0.013, "birefringence_at_589_nm": 0.014, "abbe_number": 48, "onset_of_direct_absorption_at_1_per_μm_eV": 6.4, "onset_above_band_gap_eV": 0.25, "onset_of_direct_absorption_at_10_per_μm_eV": 7.15, "direct_absorption_at_589_nm_per_μm": 0, "efficiency_of_an_ideal_solar_cell_0.5_μm_thick_by_direct_absorption_percent": 0.0}, "ground_state": {"method": "r²SCAN+rVV10", "program": "dft", "energy_above_hull_meV_per_atom": 33, "magnetic_order": "none"}, "notes_on_the_results": {"notes": ["Every transition is moved up by 0.76 eV, which makes the least direct gap 6.15 eV, as in HSE06. That is also its band gap.", "The transition across r²SCAN+rVV10's least direct gap, at Γ, is weak: its Kane energy 2|p|²/m is 0.91 eV, as a mean over polarisations (0.00 along a, 0.00 along b and 2.7 along c). The first transition at that point whose mean Kane energy is 1 eV or more lies 0.33 eV higher.", "Some polarisation reaches 1 per μm at 6.20 eV, and at 6.49 eV all of them do, a spread of 0.29 eV. By axis, it is first reached at 6.39 eV along a, 6.49 eV along b and 6.20 eV along c.", "Up to 13 eV, the mean ε₂, smoothed by 0.1 eV, has peaks of 2.8 at 8.4 eV, 3.7 at 10.2 eV and 2.9 at 12.2 eV.", "The remaining notes are on the crystal's structure and ground state.", "The crystal's relaxation began in space group Cmc2_1 with 18 atoms in the primitive cell, and ended within 0.03 Å of the higher symmetry of space group Cmcm."]}, "run_times": {"this_property": ["HSE06 single point with band energies (18 atoms, 10 k-points, bands at 4 k-points): 17 s on 16 vCPUs (Intel Xeon).", "r²SCAN+rVV10 single point with independent-particle optics (18 atoms, 40 k-points, 20-point k-mesh for the optics, 172 bands, k·p interpolation between the k-points): 2.1 min on 4 vCPUs (Intel Xeon).", "r²SCAN+rVV10 single point with independent-particle optics (18 atoms, 40 k-points, 1 k-point for the optics, 60 empty bands): 76 s on 4 vCPUs (Intel Xeon).", "Together these used 18 vCPU-minutes."]}}